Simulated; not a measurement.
{"formula": "Ga8SbAs7", "space_group": "F-43m", "property": "lattice thermal conductivity", "of": {"temperature_K": 300}, "method": {"name": "the phonons' Boltzmann equation with three-phonon, four-phonon and isotope scattering, and wave-like tunnelling between branches, on forces from r²SCAN", "program": "The DFT code, phono3py 4.13 and FourPhonon 1.3, with our own scripts for the force constants", "known_error": "In our test of r²SCAN near 300 K on 44 crystals that are bonded in three dimensions, it lay typically 13% above single crystals' measured values and 50% above polycrystals', and one in ten was off by a factor of 2."}, "notes": ["The conductivity is the ordered model's. Scattering by disorder is left out, so the disordered alloy's may be several times lower, above all where it mixes unlike masses.", "The conductivity is a mean over directions, for the perfect lattice as it is at 0 K, whether or not that survives to this temperature.", "The force constants were fitted to the forces in 54 randomly displaced supercells, with Born charges found by perturbation theory with r²SCAN.", "The strongest bonds set the cubic forces' share, which says little of a loosely held atom.", "The carriers' medians are weighted by the heat that each mode carries, and that of the free path needn't be the product of the other two. These medians follow whichever modes still carry the heat, so more scattering can raise them.", "Branches are counted from the lowest at each wavevector.", "The phonons' mesh has 343 wavevectors, and a listed mode's share of the heat is that of all its equivalent wavevectors together. The modes nearest Γ also stand for the longer waves that the mesh misses, so their shares, and those of the lowest frequencies, depend on the mesh.", "Tunnelling between branches is in the conductivity, and is left out of the shares of the heat and of the medians. Tunnelling isn't calculated again for any figure in grains, with one isotope or without four-phonon scattering.", "The grains' walls are taken to scatter every phonon.", "This cell is nearly made up of copies of a smaller one, whose branches it folds together, so tunnelling's share isn't settled. In our test, on structures that a learned potential relaxed and with its forces, practically pure MgO, Si and AlN in cells of 16 to 64 atoms got 11 to 25% less conductivity than in their own cells, and up to 22% of it counted as tunnelling, against under 1%.", "Wavevectors q are in the reciprocal axes of the conventional cell.", "The values leave out spin–orbit coupling.", "The remaining notes are on the crystal's structure and ground state.", "With spin–orbit coupling a gap in r²SCAN is usually too narrow, so it needn't be nearer the real one than the gap without."], "caution": "The crystal's structure or ground state is in some doubt; see the notes after the results.", "structure": {"cell": {"a": 11.455}, "sites": [["Ga", "16e", 0.1295, 0.1295, 0.1295], ["Ga", "16e", 0.6247, 0.6247, 0.6247], ["Sb", "4a", 0, 0, 0], ["As", "4b", 0.5, 0.5, 0.5], ["As", "24g", 0.0001, 0.25, 0.25]], "relaxed_in": "r²SCAN", "starting_structure": "an ordered model of a disordered alloy, made by putting other elements into a structure from the Materials Project or the Crystallography Open Database and relaxing it with the learned potential PET-OMat"}, "values": {"conductivity_W_per_m_K": 28, "isotopically_pure_conductivity_W_per_m_K": 28, "conductivity_in_100_nm_grains_W_per_m_K": 11, "lattice_thermal_diffusivity_mm2_per_s": 17, "isochoric_heat_capacity_MJ_per_m3_K": 1.65, "heat_carriers": {"median_free_path_nm": 240, "median_speed_km_per_s": 2.5, "median_lifetime_ps": 83, "percent_of_heat_capacity_that_carries_half_the_heat": 1.5}, "frequency_below_which_heat_is_carried_cm-1": {"50%": 51, "90%": 113}, "percent_of_heat_by_frequency_cm-1": {"0 to 20": 7, "20 to 40": 31, "40 to 60": 21, "60 to 80": 15, "80 to 100": 11, "100 to 120": 6, "120 to 140": 3, "140 to 160": 2, "over 160": 4}, "percent_of_heat_by_branch": {"1": 25, "2": 18, "3": 20, "4": 3, "5": 3, "6": 1, "7 to 48": 30}, "modes_that_carry_the_most_heat": [{"branch": 3, "at": "q = (2/7, 0, 0)", "equivalent_wavevectors": 6, "frequency_cm-1": 38, "speed_km_per_s": 4.5, "lifetime_ps": 300, "percent_of_heat": 7.1}, {"branch": 3, "at": "q = (1/7, 1/7, 1/7)", "equivalent_wavevectors": 8, "frequency_cm-1": 38, "speed_km_per_s": 5.2, "lifetime_ps": 150, "percent_of_heat": 6.6}, {"branch": 1, "at": "q = (3/7, 1/7, 1/7)", "equivalent_wavevectors": 24, "frequency_cm-1": 38, "speed_km_per_s": 2.8, "lifetime_ps": 150, "percent_of_heat": 4.4}, {"branch": 2, "at": "q = (1/7, 1/7, 1/7)", "equivalent_wavevectors": 8, "frequency_cm-1": 19, "speed_km_per_s": 2.5, "lifetime_ps": 350, "percent_of_heat": 3.6}, {"branch": 1, "at": "q = (1/7, 1/7, 1/7)", "equivalent_wavevectors": 8, "frequency_cm-1": 19, "speed_km_per_s": 2.5, "lifetime_ps": 350, "percent_of_heat": 3.6}, {"branch": 1, "at": "q = (2/7, 2/7, 0)", "equivalent_wavevectors": 12, "frequency_cm-1": 27, "speed_km_per_s": 2.2, "lifetime_ps": 360, "percent_of_heat": 3.5}, {"branch": 3, "at": "q = (2/7, 2/7, 0)", "equivalent_wavevectors": 12, "frequency_cm-1": 57, "speed_km_per_s": 4.4, "lifetime_ps": 80, "percent_of_heat": 3.0}, {"branch": 1, "at": "q = (3/7, 3/7, 1/7)", "equivalent_wavevectors": 24, "frequency_cm-1": 40, "speed_km_per_s": 1.8, "lifetime_ps": 260, "percent_of_heat": 2.7}], "heat_capacity_weighted_anharmonic_linewidth_percent_of_frequency": 0.5, "cubic_forces_at_classical_thermal_displacements_percent_of_harmonic": 16, "four_phonon_percent_of_heat_carrying_phonons_scattering": 9, "tunnelling_percent_of_conductivity": null}, "ground_state": {"method": "r²SCAN", "program": "dft", "energy_above_hull_meV_per_atom": 18, "magnetic_order": "none"}, "notes_on_the_results": {"notes": ["The conductivity would be 11% higher without four-phonon scattering, and 2% lower in the relaxation-time approximation.", "Our own correction for the longest sound waves, which phono3py's mesh samples poorly, gives 13% of the conductivity.", "A separate calculation of its harmonic spectrum, by frozen waves, found no imaginary mode at its own wavevectors.", "The remaining notes are on the crystal's structure and ground state.", "Without spin–orbit coupling, a narrow gap in r²SCAN of a compound of Sb, Te, Hg or Tl can be too wide as well as too narrow."]}, "run_times": {"this_property": ["Drawing of randomly displaced supercells: 1 s on 4 vCPUs (Intel Xeon).", "r²SCAN single point, 6 runs (48 atoms, 4 k-points): 22 to 27 s each on 4 vCPUs (AMD EPYC), summing to 2.5 min.", "r²SCAN single point, 52 runs: from 11 s (64 atoms, 4 k-points) to 55 s (80 atoms, 12 k-points) on 16 vCPUs, summing to 20 min.", "r²SCAN DFPT permittivity and Born charges with their ground state (16 atoms, 5×5×5 k-mesh, 5×5×5 k-mesh for the density and further k-points of its own for the field's response): 69 s on 16 vCPUs (AMD EPYC).", "phono3py and FourPhonon, phonon Boltzmann transport with three-phonon scattering and randomly sampled four-phonon processes, after a fit of force constants to given forces (16 atoms, 343 three-phonon q-points): 48 s on 16 vCPUs (Intel Xeon).", "Together these used 5.9 vCPU-hours."]}}